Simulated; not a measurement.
{"formula": "ZrO2", "space_group": "P4_2/nmc", "property": "relaxed structure and ground state", "method": {"name": "BLYP", "program": "dft", "in_general": "The crystal is relaxed with density functional theory in a plane-wave PAW code, using BLYP, a GGA functional, with spin. DFT starts from a learned potential's guess (PET-MAD or PET-OMat) where that lies near the starting structure, and from the starting structure too where the guess goes far. A few collinear magnetic orders are tried wherever a moment survives, and the relaxation keeps the starting symmetry unless such an order lowers it. All this is at 0 K, for perfectly ordered crystals, without zero-point energy, spin–orbit coupling, a Hubbard U or long-range dispersion forces."}, "structure": {"origin_choice": 2, "cell": {"a": 3.655, "c": 5.378}, "sites": [["Zr", "2a", 0.75, 0.25, 0.75], ["O", "4d", 0.25, 0.25, 0.0634]], "relaxed_in": "BLYP", "starting_structure": "a calculated one from the Materials Project", "before_relaxation": {"space_group": "P4_2/nmc", "origin_choice": 2, "cell": {"a": 3.6, "c": 5.225}, "sites": [["Zr", "2a", 0.75, 0.25, 0.75], ["O", "4d", 0.25, 0.25, 0.0518]]}}, "values": {"volume_Å3_per_atom": 11.98, "density_g_per_cm3": 5.7, "formation_energy_eV_per_atom": -3.528, "band_gap_eV": 4.02, "least_direct_gap_eV": 4.11, "magnetic_order": "none"}, "notes_on_the_results": {"notes": ["Relaxed ZrO₂: space group P4_2/nmc, 6 atoms in the primitive cell, 11.98 Å³ per atom, 5.70 g/cm³", "Neighbours: Zr has 8 O (4 at 2.09 and 4 at 2.49 Å). O has 4 Zr (2 at 2.09 and 2 at 2.49 Å, the nearest two 122° apart). The shortest Zr–Zr distance is 3.66 Å.", "Formation energy: −3.528 eV per atom, from hcp Zr (space group P6_3/mmc) and O₂ molecules.", "Magnetism: no moments survive from a start with parallel spins.", "Band gap (BLYP): 4.02 eV, indirect, from a point near k = (0.24, 0.24, 0) to Γ. The least direct gap is 4.11 eV, at Γ. Here k is in the reciprocal axes of the conventional cell."]}, "run_times": {"this_calculation": ["BLYP single point, 2 runs (6 atoms): 2 s (150 k-points, spin-polarised) and 2 s (490 k-points) on 4 vCPUs (AMD EPYC).", "BLYP relaxation (6 atoms, 150 k-points, 9 steps): 5 s on 4 vCPUs (AMD EPYC).", "BLYP single point with band energies, 2 runs (6 atoms, 150 k-points): 2 s (bands at 13 k-points) and 4 s (bands at 98 k-points) on 4 vCPUs.", "Together these used 60 vCPU-seconds."]}}